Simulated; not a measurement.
{"formula": "NaBH4", "space_group": "Pnma", "property": "elastic stiffness", "method": {"name": "r²SCAN, from the stresses under strains of about 1% with the atoms relaxed, at 0 K", "program": "dft", "known_error": "In our tests of r²SCAN on semiconductors and insulators without moments, the bulk modulus was typically 6% from the measured one (167 crystals), and the shear modulus 4%, mostly too high (57)."}, "notes": ["The constants are the independent ones, in Voigt's notation, with x along a and y in the plane of a and b.", "The first three moduli are a polycrystal's, as Hill's means of Reuss's and Voigt's bounds, and they give the sound speeds and the Debye temperature. The hydrostatic bulk modulus is a single crystal's, in the limit of zero pressure. The minimum conductivity is Cahill's estimate of what vibrations alone would carry in the same solid fully disordered, at high temperature, and isn't the crystal's.", "An elastically stable crystal can still have unstable vibrations.", "The remaining notes are on the crystal's structure and ground state.", "The gap in r²SCAN is typically 20 to 30% too narrow, by our tests."], "structure": {"cell": {"a": 8.22, "b": 4.326, "c": 6.006}, "sites": [["Na", "4c", 0.1329, 0.25, 0.237], ["B", "4c", 0.1082, 0.25, 0.735], ["H", "4c", 0.2244, 0.25, 0.6093], ["H", "4c", 0.4818, 0.25, 0.8713], ["H", "8d", 0.1148, 0.021, 0.8528]], "relaxed_in": "r²SCAN", "starting_structure": "a calculated one from the Materials Project"}, "values": {"bulk_modulus_GPa": 21.8, "shear_modulus_GPa": 13.0, "young_modulus_GPa": 32.5, "poisson_ratio": 0.25, "elastically_stable": true, "elastic_constants_GPa": {"C11": 34.6, "C12": 12.5, "C13": 13.9, "C22": 44.0, "C23": 13.8, "C33": 38.3, "C44": 13.6, "C55": 13.5, "C66": 12.6}, "density_g_per_cm3": 1.18, "hydrostatic_bulk_modulus_GPa": 21.7, "bulk_modulus_bounds_GPa": [21.7, 21.9], "shear_modulus_bounds_GPa": [12.9, 13.1], "universal_anisotropy_index": 0.05, "bulk_over_shear_modulus": 1.68, "young_moduli_along_x_y_z_GPa": [28.1, 37.1, 30.8], "linear_compressibilities_along_x_y_z_per_TPa": [18.3, 12.9, 14.8], "longitudinal_sound_speed_km_per_s": 5.77, "transverse_sound_speed_km_per_s": 3.32, "mean_sound_speed_km_per_s": 3.69, "debye_temperature_K": 530, "minimum_lattice_thermal_conductivity_W_per_m_K": 1.6}, "measured": ["Measured on NaBH4 (Fm-3m): bulk modulus 15 GPa.", "Measured on NaBH4 (phase not stated): density 1.07 g/cm³ (298 K, cubic crystals).", "Measured on NaBH4 (Fm-3m): density 1074 kg/m³ (298 K)."], "ground_state": {"method": "r²SCAN", "program": "dft", "energy_above_hull_meV_per_atom": 0, "magnetic_order": "none"}, "run_times": {"this_property": ["r²SCAN relaxation in a fixed cell for the elastic constants, 7 runs (24 atoms, 90 k-points): from 6 s to 12 s (both of those: 3 steps) on 16 vCPUs (AMD EPYC), summing to 58 s."]}}